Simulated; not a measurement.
{"formula": "C", "space_group": "P6_3/mmc", "property": "Bader charges", "method": {"name": "r²SCAN+rVV10, with Bader's analysis of the density", "program": "our DFT code", "known_error": "In our tests on over 100 crystals, our DFT code's and VASP's mean charges of an element differed by 0.01 e in the median, and by about 0.3 e at most, in perchlorates, where our DFT code's match a calculation with all the electrons."}, "notes": ["A Bader charge is not an oxidation state: in a salt it's usually smaller, and in an alloy it also counts how the atoms share the space.", "Our own script averages the atoms' charges, and gives any maximum of the density on a bond between two like atoms of a non-metal or metalloid to those atoms.", "Electrons between the atoms, as in an electride, count as an atom's unless the density has a maximum there.", "The remaining notes are on the crystal's structure and ground state.", "A crystal with this formula and space group has been made, but this one began from another, predicted structure, and needn't have the same arrangement of atoms."], "caution": "The crystal's structure or ground state is in some doubt; see the notes after the results.", "structure": {"cell": {"a": 2.455, "c": 20.453}, "sites": [["C", "2b", 0, 0, 0.25], ["C", "2c", "1/3", "2/3", 0.25], ["C", "4f", "1/3", "2/3", 0.0867], ["C", "4f", "1/3", "2/3", 0.5867]], "relaxed_in": "r²SCAN+rVV10", "starting_structure": "a calculated one from the Alexandria database"}, "values": {"mean_charges_e": {"C": 0.0}, "mean_basin_volumes_Å3": {"C": 8.9}}, "ground_state": {"method": "r²SCAN+rVV10", "program": "our DFT code", "energy_above_hull_meV_per_atom": 4, "magnetic_order": "none"}, "notes_on_the_results": {"notes": ["The remaining notes are on the crystal's structure and ground state.", "The crystal's relaxation moved far from the starting structure.", "The ground state's bands, in r²SCAN+rVV10, touch or overlap only slightly, and that functional can close a real gap.", "r²SCAN+rVV10 puts another form of this element lower, and its energy above the hull is measured from that."]}, "run_times": {"this_property": ["Our DFT code, r²SCAN+rVV10 single point with Bader charges (12 atoms, 1,200 k-points): 17 s on 4 vCPUs (AMD EPYC)."]}}